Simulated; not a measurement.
{"formula": "V2WMo2", "space_group": "C2/m", "property": "Bader charges", "method": {"name": "r²SCAN, with Bader's analysis of the density", "program": "our DFT code", "known_error": "In our tests on over 100 crystals, our DFT code's and VASP's mean charges of an element differed by 0.01 e in the median, and by about 0.3 e at most, in perchlorates, where our DFT code's match a calculation with all the electrons."}, "notes": ["Sites are numbered by element in the order of the structure's list, and are given only where an element's atoms differ by 0.05 e or more.", "A Bader charge is not an oxidation state: in a salt it's usually smaller, and in an alloy it also counts how the atoms share the space.", "Our own script averages the atoms' charges, and gives any maximum of the density on a bond between two like atoms of a non-metal or metalloid to those atoms.", "Electrons between the atoms, as in an electride, count as an atom's unless the density has a maximum there.", "The values leave out spin–orbit coupling."], "values": {"mean_charges_e": {"V": 0.67, "W": -0.54, "Mo": -0.4}, "charges_of_unlike_sites_e": {"V1": 0.63, "V2": 0.72, "Mo1": -0.25, "Mo2": -0.55}, "mean_basin_volumes_Å3": {"V": 10.9, "W": 17.9, "Mo": 16.8}}, "structure": {"cell": {"a": 9.337, "b": 4.338, "c": 7.533, "beta": 105.72}, "sites": [["V", "4i", 0.0536, 0, 0.3524], ["V", "4i", 0.249, 0, 0.7464], ["W", "4i", 0.4484, 0, 0.1515], ["Mo", "4i", 0.1492, 0, 0.0508], ["Mo", "4i", 0.3507, 0, 0.4516]], "relaxed_in": "r²SCAN", "starting_structure": "a calculated one from the Alexandria database"}, "ground_state": {"method": "r²SCAN", "program": "our DFT code", "energy_above_hull_meV_per_atom": 3, "magnetic_order": "none"}, "run_times": {"this_property": ["Our DFT code, r²SCAN single point with Bader charges (10 atoms, 576 k-points): 17 s on 16 vCPUs (AMD EPYC)."]}}